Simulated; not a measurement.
{"formula": "Rb2LiAlAs2", "space_group": "Ibam", "property": "band gap", "method": {"name": "HSE06, without phonons or spin–orbit coupling, but for the values that name the coupling", "program": "dft", "known_error": "In our tests on 150 semiconductors to which it gave 1 to 4 eV, HSE06 missed the measured gap by 0.3 eV on average, and was up to about 1 eV too narrow in ionic ones."}, "notes": ["HSE06's band edges were sought on its k-mesh, at points where the ground state's bands lie at or near their edges, and where its own levels pointed to a narrower gap. So a place that symmetry doesn't fix is usually taken from those bands, and is only rough.", "Coordinates of k are in the reciprocal axes of the conventional cell."], "values": {"band_gap_eV": 2.13, "gap_type": "indirect", "valence_top_at": "near k = (0.42, 0, 0)", "conduction_bottom_at": "Γ", "least_direct_gap_eV": 2.29, "least_direct_gap_at": "Γ", "band_gap_with_spin_orbit_eV": 2.13}, "structure": {"cell": {"a": 6.391, "b": 15.625, "c": 6.325}, "sites": [["Rb", "8j", 0.2265, 0.1746, 0], ["Li", "4a", 0, 0, 0.25], ["Al", "4b", 0.5, 0, 0.25], ["As", "8j", 0.2222, 0.4135, 0]], "relaxed_in": "r²SCAN+rVV10", "starting_structure": "a calculated one, made by putting other elements into a structure from the Materials Project or the Crystallography Open Database and relaxing it with the learned potential PET-OMat"}, "ground_state": {"method": "r²SCAN+rVV10", "program": "dft", "energy_above_hull_meV_per_atom": 0, "band_gap_eV": 1.85, "magnetic_order": "none"}, "notes_on_the_results": {"notes": ["Spin–orbit coupling doesn't change the gap in r²SCAN on this structure, and so is taken not to change HSE06's."]}, "run_times": {"this_property": ["HSE06 single point with band energies (12 atoms, 32 k-points, bands at 7 k-points): 12 s on 16 vCPUs (AMD EPYC).", "r²SCAN single point, 2 runs (12 atoms): 9 s (32 k-points) and 14 s (120 k-points) on 4 vCPUs (Intel Xeon).", "r²SCAN single point with band energies, 2 runs (12 atoms, 32 k-points): 6 s (bands at 11 k-points) and 18 s (bands at 48 k-points) on 4 vCPUs.", "r²SCAN+SOC single point with band energies (12 atoms, 32 k-points, with a search for the band edges over many further k-points): 8 s on 16 vCPUs (AMD EPYC).", "Together these used 8.5 vCPU-minutes.", "Of these, the runs added for a study of the band edges with spin–orbit coupling (methods run: r²SCAN, r²SCAN+SOC) used 5.3 vCPU-minutes.", "A calculation may also rest on runs that weren't added for it."]}}